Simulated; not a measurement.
{"formula": "Cu4Au3Ge", "space_group": "P4/mmm", "property": "plasma frequency and Fermi velocity", "method": {"name": "r²SCAN", "program": "The DFT code and BoltzTraP2 26.3.1", "known_error": "In our tests on 28 metals, its plasma frequencies missed the measured ones by 13% in the median and were mostly too high, most of all in the magnets Fe and FeSn, at 1.7 and 2.6 times the measured."}, "notes": ["BoltzTraP2 interpolated the bands from 429 irreducible k-points. The sums over the Fermi surface are at 300 K, without spin–orbit coupling. The plasma frequency is Drude's, unscreened. All electrons are taken to have one mean free path λ, which isn't calculated. Correlations that make electrons heavier are left out."], "structure": {"cell": {"a": 3.202, "c": 11.239}, "sites": [["Cu", "2g", 0, 0, 0.1274], ["Cu", "2g", 0, 0, 0.3841], ["Au", "1c", 0.5, 0.5, 0], ["Au", "2h", 0.5, 0.5, 0.2539], ["Ge", "1d", 0.5, 0.5, 0.5]], "relaxed_in": "r²SCAN", "starting_structure": "a calculated one from the Alexandria database"}, "values": {"plasma_frequency_eV": 7.0, "rms_fermi_velocity_1e5_m_per_s": 9.71, "resistivity_times_mean_free_path_1e-16_ohm_m2": 10.2, "lowest_plasma_frequency_eV": 6.73, "highest_plasma_frequency_eV": 7.13, "resistivity_times_mean_free_path_along_best_axis_1e-16_ohm_m2": 9.69, "resistivity_times_mean_free_path_along_worst_axis_1e-16_ohm_m2": 11.5}, "ground_state": {"method": "r²SCAN", "program": "dft", "energy_above_hull_meV_per_atom": 57, "magnetic_order": "none"}, "notes_on_the_results": {"notes": ["The plasma frequency is 7.13 eV in the ab plane and 6.73 along c, with a root mean square of 7.00. On their own k-mesh, these sums have 0.29 states per eV and atom at the Fermi level.", "The resistivity times λ is 9.69 × 10⁻¹⁶ Ω m² in the ab plane and 11.5 along c, with a harmonic mean of 10.2."]}, "run_times": {"this_property": ["r²SCAN single point with band energies, 2 runs (8 atoms, 392 k-points): 13 s (bands at 72 k-points) and 18 s (bands at 180 k-points) on 4 vCPUs (AMD EPYC).", "r²SCAN single point with band energies, 3 runs (8 atoms, 392 k-points): from 9 s (bands at 320 k-points) to 21 s (bands at 429 k-points) on 16 vCPUs, summing to 46 s.", "BoltzTraP2, band interpolation and Boltzmann transport, 3 runs (8 atoms, 5 bands): from 9 s (429 irreducible k-points) to 10 s (180 irreducible k-points) on 4 vCPUs (AMD EPYC), summing to 29 s.", "Together these used 16 vCPU-minutes."]}}